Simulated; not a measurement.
{"formula": "InAsSe3", "space_group": "C2/m", "property": "point defect", "of": {"defect": "Se on As's site"}, "method": {"name": "r²SCAN+rVV10 supercell at one k-point, searched from several starting structures in PBEsol, corrected for its size, and set against HSE06's band edges", "program": "VASP 6.6.1, with our DFT code for the band edges and the permittivity, and pydefect 0.10.1 for the correction", "known_error": "This sort of defect wasn't checked systematically, but donors' levels deeper than 0.1 eV were 0.4 eV from measured ones on average, and anion vacancies' 0.6 eV, and localised holes were up to 0.8 eV too deep; formation energies were 0.5 eV off for Schottky and Frenkel pairs, nearly all in halides, and a like calculation of neutral oxygen vacancies was 0.8 eV off."}, "notes": ["Charges from +1 to −1 were calculated, in a supercell of 50 atoms whose images lie 10.6 Å apart. There, at one mean-value k-point, away from Γ, VASP relaxed eleven defect structures with PBEsol, and then, with r²SCAN+rVV10, the best at each charge that the defect held. A relaxation stops, often at its first step in the second functional, once it is predicted to gain under 4 meV more in the first or 8 meV in the second, and that gain is counted. One that runs out of steps may have up to 50 meV left. The size correction (after Kumagai and Oba) uses a static permittivity of 5.8 to 12.4 by axis, from our DFT code's perturbation theory with r²SCAN. That functional gives this crystal a direct gap of only 0.45 eV, so the permittivity is a rough one, from a coarse k-mesh that avoids the points of high symmetry.", "Only the nearest neighbours are listed, so longer bonds may be left out."], "caution": "Some of these results are doubtful; see the notes after them.", "values": {"host_band_gap_eV": 0.88, "stable_charges": [0, -1], "further_charges_may_be_stable": true, "transition_levels": [{"charges": "0/-1", "above_valence_band_eV": 0.54, "below_conduction_band_eV": 0.34, "kind": "hole localised at the defect"}], "formation_energy_with_fermi_level_at_valence_band_top_eV": {"+1": 0.65, "0": 0.49, "-1": 1.02}, "formation_energy_with_fermi_level_in_mid_gap_eV": 0.49, "growth_for_these_energies": {"favours_the_defect": "most", "chemical_potentials_from_elements_at_0_K_eV": {"Se": 0.0, "As": -0.34}, "in_equilibrium_with": ["the phases into which the crystal would decompose, in its place", "elemental Se", "solid As₂Se₃ from the Materials Project"]}, "opposite_growth": {"chemical_potentials_from_elements_at_0_K_eV": {"Se": -0.23, "As": 0.0}, "in_equilibrium_with": ["the phases into which the crystal would decompose, in its place", "elemental As", "solid As₂Se₃ from the Materials Project"], "adds_to_formation_energy_eV": 0.57}, "unpaired_electrons": {"0": 1, "-1": 0}, "capture_of_a_carrier": {"charge_before": 0, "captures": "electron", "zero_phonon_line_eV": 0.34, "relaxation_energy_eV": 0.26, "mean_phonon_energy_meV": 15, "huang_rhys_factor": 17.1, "classical_barrier_to_nonradiative_capture_eV": 0.01, "emission_peak_if_radiative_eV": null, "emission_width_at_300_K_eV": null}}, "structure": {"cell": {"a": 16.908, "b": 3.679, "c": 10.614, "beta": 117.26}, "sites": [["In", "4i", 0.1568, 0, 0.3894], ["As", "4i", 0.441, 0, 0.2337], ["Se", "4i", 0.1451, 0, 0.9233], ["Se", "4i", 0.3182, 0, 0.4097], ["Se", "4i", 0.4313, 0, 0.8148]], "relaxed_in": "r²SCAN+rVV10", "starting_structure": "a calculated one from the Alexandria database"}, "ground_state": {"method": "r²SCAN+rVV10", "program": "our DFT code", "energy_above_hull_meV_per_atom": 102, "magnetic_order": "none"}, "notes_on_the_results": {"notes": ["Aligned by the mean electrostatic potential, HSE06's valence-band top lies 0.20 eV below r²SCAN+rVV10's, and its conduction-band bottom 0.29 eV above r²SCAN+rVV10's, whose gap is 0.39 eV with the supercell's settings. Unless it is said below, a deep level stays put while those edges move, so its depth changes by that edge's shift.", "At the level (0/−1) the hole is localised on a single Se (one with 1 As neighbour). Its energy is taken from the orbital that it empties, in the distorted cell with that orbital filled, since r²SCAN would spread it out, and moves with the valence-band top from r²SCAN to HSE06. It isn't known whether the defect can turn positive, since no starting structure put a second hole into the first one's distortion.", "At a charge of −1, it has 2 Se at 2.34 to 2.41 Å, where As had 3 Se at 2.45 Å (of which 1 Se is now 3.78 Å away), and lies 0.8 Å off the site. At a charge of 0 the defect has the localised hole. 49% of its orbital is on one Se, with 28% in all on three more Se nearby. The first Se's bond to As, of 2.28 Å, lengthens by 0.05 Å. Farther out, one Se at 3.78 Å moves most, by 0.35 Å inwards.", "At a charge of +1 it or the atoms near it can rearrange, but the best such structure that was found misses being stable by 0.16 eV where it comes nearest: it has 3 Se at 2.33 to 2.54 Å, where As had 3 Se at 2.45 Å, and lies 0.3 Å off the site.", "These energies put the crystal 102 meV per atom above its competing phases of other formulas, so it is taken as level with them, which narrows the chemical potentials' range or fixes them.", "At a charge of 0 the defect can capture an electron from the conduction-band bottom, which frees 0.34 eV. The atoms then move, by 6.1 amu^½ Å in mass-weighted distance, and give 0.26 eV to phonons, so the emission peaks at 0.08 eV. Of that relaxation, 0.07 eV is the correction for the cell's size, mostly for the ions' polarisation beyond it. The motion and its forces are only those within the cell. By the forces that set off that motion, the phonons' mean energy is 15 meV, and so the Huang–Rhys factor is 17. That makes the band 0.15 eV wide at half its height in the cold, and 0.28 eV at 300 K. The two states' parabolas cross 0.01 eV up, which is the classical barrier to capture without light. Any error in HSE06's gap passes into these energies. Stiff modes rule the phonons' mean energy, so the Huang–Rhys factor is a lower bound. By these energies so much of what the capture frees goes to phonons that it would hardly give light, so its peak and width are only for information. In our tests in GaN, this method's emission peaks were 0.15 to 0.9 eV too low.", "No growth is in equilibrium with so unstable a crystal. Its own atoms' chemical potentials are on average 0.10 eV higher than those that are used, and one element's may be many times that, which would shift the formation energies, but not the levels.", "The remaining notes are on the crystal's structure and ground state.", "In r²SCAN+rVV10, a gap as narrow as this crystal's is often half the real one, or less."]}, "run_times": {"this_property": ["Our DFT code, r²SCAN single point, 2 runs (10 atoms): 11 s (36 k-points) and 21 s (144 k-points) on 4 vCPUs (AMD EPYC).", "Our DFT code, r²SCAN single point with band energies, 2 runs (10 atoms, 81 k-points): 9 s (bands at 52 k-points) and 15 s (bands at 132 k-points) on 16 vCPUs (AMD EPYC).", "Our DFT code, r²SCAN single point with band energies, 3 runs (10 atoms, 81 k-points, bands at 10 k-points): 13 to 17 s each on 4 vCPUs (AMD EPYC), summing to 44 s.", "Our DFT code, HSE06 single point with band energies (10 atoms, 81 k-points, bands at 8 k-points): 4.2 min on 16 vCPUs (AMD EPYC).", "Our DFT code, r²SCAN single point with band energies (10 atoms, 81 k-points, bands at 4 k-points): 19 s on 4 vCPUs (Intel Xeon).", "Our DFT code, r²SCAN DFPT permittivity and Born charges with their ground state (10 atoms, 36 k-points): 2.7 min on 16 vCPUs (AMD EPYC).", "Our DFT code, r²SCAN DFPT Γ-point phonons with their ground state (10 atoms, 36 k-points): 16 min on 16 vCPUs (Intel Xeon).", "pydefect, finite-size charge corrections, 19 runs: 2 to 4 s each on 4 vCPUs (AMD EPYC), summing to 60 s.", "Its runs, timed or not, include those on the perfect crystal, and any on an element, but not those behind its hull of competing phases."]}}